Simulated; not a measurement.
{"formula": "ZrV2Fe9", "space_group": "R-3m", "property": "magnetic ground state among collinear orders", "method": {"name": "r²SCAN", "program": "dft", "known_error": "On metals of V to Ni other than oxides and halides in our tests, it told rightly whether a magnet has a net moment or is an antiferromagnet in 82 of 96, made strong magnets' net moments 14% too large on average, and gave moments to 13 of 22 that have no magnetic order. Its competing phases and elements may have used any of our builds. Put on one zero, their energies agreed within 0.13 meV per atom in nine of ten, but about one magnetic run in fifty ended in another state."}, "notes": ["The moments are spins alone, and a site's is that within a sphere whose radius is about 0.4 of its atom's shortest bond.", "A label such as Fe1 counts that element's sites, in the structure's order.", "Moments that are too large can reverse the polarisation's sign, as they do in iron.", "r²SCAN puts the magnetic metals Cr, Fe and Co too low in energy beside many of their compounds, so one that has been made can seem unstable, most of all where that element is among its competing phases.", "In our tests r²SCAN made most magnetic metals' net moments too large, a few by over half. A weak moment can be several times too large, and even a large one may not be real."], "caution": "Some of these results are doubtful; see the notes after them.", "structure": {"cell": {"a": 4.86, "c": 23.393}, "sites": [["Zr", "3a", 0, 0, 0], ["V", "6c", 0, 0, 0.1433], ["Fe", "3b", 0, 0, 0.5], ["Fe", "6c", 0, 0, 0.3328], ["Fe", "18h", 0.1659, 0.8341, 0.2473]], "relaxed_in": "r²SCAN", "starting_structure": "a calculated one from the Alexandria database"}, "values": {"magnetic_order": "ferrimagnetic", "kind_of_order_is_decided_in_this_method": true, "net_moment_μB_per_formula_unit": 15.93, "magnetisation_T": 1.16, "site_moments_μB": {"Zr": -0.48, "V": -2.31, "Fe1": 2.31, "Fe2": 2.64, "Fe3": 2.6}, "spin_polarisation_at_fermi_level_percent": -28, "list_of_orders": [{"order": "the ground state's order (spins opposed in none of the Fe1–Fe3 pairs at 2.35 Å, none of the Fe2–Fe3 pairs at 2.44 Å, none at 2.47 Å, all of the Fe3–V pairs at 2.77 Å and none of the Fe1–Fe2 pairs at 3.91 Å)", "energy_meV_per_magnetic_atom": 0}, {"order": "spins opposed in all of the Fe1–Fe3 pairs at 2.35 Å, none of the Fe2–Fe3 pairs at 2.44 Å, none at 2.47 Å, all of the Fe3–V pairs at 2.77 Å and all of the Fe1–Fe2 pairs at 3.91 Å", "energy_meV_per_magnetic_atom": 108}, {"order": "spins opposed in none of the Fe1–Fe3 pairs at 2.35 Å, none of the Fe2–Fe3 pairs at 2.44 Å, all at 2.47 Å, all of the Fe3–V pairs at 2.77 Å and all of the Fe1–Fe2 pairs at 3.91 Å", "energy_meV_per_magnetic_atom": 127}]}, "ground_state": {"method": "r²SCAN", "program": "dft", "energy_above_hull_meV_per_atom": 105}, "notes_on_the_results": {"notes": ["By their coarse meshes of k-points, the list's energies can be several meV off.", "The polarisation is averaged over about 0.1 eV, and is negative since it favours the minority spin.", "Spins are parallel out to 2.47 Å, and opposed in all of the Fe3–V pairs at 2.77 Å and in all at 2.80 Å.", "This is the lowest state found from 85 collinear starts. The list's distances and energies, per V or Fe atom, are from rougher runs with fewer k-points, on the structure relaxed from parallel spins. Some spins of a parallel start turned over by themselves, so there is no relaxed parallel state to compare with. The list leaves out further states, from +129 up."]}}